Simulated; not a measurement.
{"property": "binding energies and charge levels of a defect pair", "host": "bixbyite In₂O₃", "formula": "In2O3", "space_group": "Ia-3", "defect": "Ti on a site of In next to a vacancy of O", "symbol": "Ti_In–v_O", "method": "The defects' values and the gaps are calculated by DFT, and not measured. The main ones are the hybrid HSE06's, with PBE0's and r²SCAN's beside them where those were obtained. The program is the DFT code, a plane-wave PAW code, at 420 eV, with one mean-value k-point in each supercell. In every functional the cell is held at r²SCAN's lattice, and the host's sites and the distances between them are r²SCAN's. At each charge r²SCAN relaxed many starts in the small cell (sites, bonds made or broken, spins and random moves), and the best of those in the main cell. HSE06 then relaxed the best few at the charges that might be stable, with further starts where a carrier might settle on one atom. PBE0, whose gap is wider, relaxed HSE06's lowest states again. Charged cells have Kumagai and Oba's correction (Phys. Rev. B 89, 195205), by our own code, with the static permittivity. Band edges are the perfect crystal's in the same functional, a hybrid's from a coarse mesh plus r²SCAN's change to a fine one, and they aren't shifted to the measured gap. As a check of the size, r²SCAN's lowest structures were relaxed again in the large cell. There is no spin–orbit coupling, dispersion term or vibrational energy. Each run's spin is collinear and fixed. Open shells with no net spin were tried only on dangling bonds in a covalent crystal, or where some moments had turned over by themselves. Holes on separate anions were mostly tried only with parallel spins, so their net spin is undecided.", "known_error": "Against 60 measured levels of pairs, most of them in Si and none a deep one in an oxide, this method's HSE06 missed by 0.09 eV on average and by at most 0.42, so close levels or spins may be in the wrong order, and 14 of the 60 came out metastable or at or beyond a band's edge. Against 18 measured binding energies HSE06 missed by 0.21 eV on average and by at most 0.74, nearly always binding too strongly. Other functionals' values weren't checked against measurements. Levels in wide-gap oxides and nitrides are probably less sure, since they move with the share of exact exchange. The large cell moved about 95% of r²SCAN's levels and bindings by 0.09 eV or less, though it tends to move a layered host's further. Searching 61 defects again, with three times the random moves, found a lower state in HSE06 for 5 of them, by 0.2 to 0.5 eV, and at 7 of 183 stable charges.", "definitions": "The two parts are nearest neighbours of their kinds of site, and an interstitial lies beside its partner or on an atom beside it. A binding energy is the separate parts' energy less the pair's, so it's positive where they attract. At a fixed charge the parts share it in the cheapest way that their counted states allow, which may leave a hole (h⁺) or an electron (e⁻) to the crystal. At a given Fermi level each has its own stable charge, and electrons come and go at that level. A neutral defect is the lowest of its neutral state and its charged ones with their carriers given to the crystal, at the band's edge or self-trapped. Each charge has the lowest sites, shape and spin that were found for it, so a level may join states on unlike sites. Levels are thermodynamic. Stable charges, structures and unlabelled values are HSE06's. A level at or just beyond an edge is of a localised state, and may lie inside the real gap, above all where HSE06's is too narrow. Another functional's values are for the same charges, from its own valence band, and may lie outside its own gap. They're left out where no such state was obtained in it, or its lowest isn't counted. A state isn't counted if a carrier has over 30% of its weight spread on the far half of the atoms, so shallow, hydrogen-like levels are missing, and such a donor or acceptor shows as charged across the gap. Nor is one in which the host breaks down at an extreme charge, by joining its anions with more holes than the parts bring or by further atoms leaving their sites, though most that have a milder charge's shape do count, as do most pairs with v_O at +2. Such states weren't searched in full. A state's energy is its cell's less the perfect cell's, with its electrons exchanged at the valence band's top and no reservoir for its atoms. Its nearest atoms are in Å from its middle. An atom's moment is the spin in its share of the cell, which can be a neighbour's dangling bond's. A small v is a vacancy.", "notes_with_values_in_HSE06_unless_they_name_another_method": ["Some of these results are doubtful; see the notes after them."], "band_gap_eV": {"HSE06": 2.6, "PBE0": 3.3, "r2SCAN": 1.66}, "binding_energies": {"at_fixed_charge": [{"reaction": "Ti_In(+1) + v_O(+2) → Ti_In–v_O(+3)", "binding_eV": {"HSE06": -0.3, "PBE0": -0.3, "r2SCAN": -0.36, "r2SCAN_in_the_large_cell": -0.39}}, {"reaction": "Ti_In(+1) + v_O(+1) + e⁻ → Ti_In–v_O(+1)", "binding_eV": {"HSE06": -0.18}}], "by_fermi_level_in_HSE06": [{"fermi_level": "the host's own trapped hole's", "reaction": "Ti_In(+1) + v_O(+2) → Ti_In–v_O(+3)", "doubt": "Undecided, since in HSE06 it would move by -0.7 eV with the rearranged states that aren't counted.", "binding_eV": {"HSE06": -0.3}}, {"fermi_level": "mid-gap", "reaction": "Ti_In(+1) + v_O(+2) → Ti_In–v_O(+3)", "binding_eV": {"HSE06": -0.3}}, {"fermi_level": "the conduction band's bottom", "reaction": "Ti_In(+1) + v_O(+1) + e⁻ → Ti_In–v_O(+1)", "binding_eV": {"HSE06": -0.18}}], "between_neutral_defects_in_HSE06": {"binding_eV": {"HSE06": -0.18}, "with_their_carriers_in_the_crystal": ["Ti_In–v_O(+1)", "Ti_In(+1)", "v_O(+1)"]}, "further_apart_in_r2SCAN": {"charge": 3, "about": "Some pairings beyond nearest neighbours, on the nearest pair's kinds of site, each relaxed once at its spin, with no search. A negative energy means that it's bound more strongly.", "pairings": [{"sites_apart_Å": 3.83, "energy_above_the_nearest_pair_eV": {"r2SCAN": 0.31}}, {"sites_apart_Å": 4.03, "energy_above_the_nearest_pair_eV": {"r2SCAN": 0.25}}, {"sites_apart_Å": 4.28, "energy_above_the_nearest_pair_eV": {"r2SCAN": 0.19}}, {"sites_apart_Å": 4.3, "energy_above_the_nearest_pair_eV": {"r2SCAN": 0.15}}, {"sites_apart_Å": 4.31, "energy_above_the_nearest_pair_eV": {"r2SCAN": 0.27}}, {"sites_apart_Å": 4.34, "energy_above_the_nearest_pair_eV": {"r2SCAN": 0.28}}, {"sites_apart_Å": 4.78, "energy_above_the_nearest_pair_eV": {"r2SCAN": 0.24}}, {"sites_apart_Å": 4.98, "energy_above_the_nearest_pair_eV": {"r2SCAN": 0.13}}]}}, "stable_charges_in_HSE06": [3, 1], "charge_transition_levels": [{"transition": "(+3/+1)", "above_valence_band_eV": {"HSE06": 2.5, "PBE0": 2.89, "r2SCAN": 1.66}, "below_conduction_band_in_HSE06_eV": 0.1}], "levels_of_metastable_charges_between": [{"transition": "(+2/+1)", "above_valence_band_eV": {"HSE06": 2.28, "PBE0": 2.65}, "below_conduction_band_in_HSE06_eV": 0.32}], "parts_alone": {"Ti_In": {"stable_charges_in_HSE06": [1], "charge_transition_levels": []}, "v_O": {"stable_charges_in_HSE06": [2, 1], "charge_transition_levels": [{"transition": "(+2/+1)", "above_valence_band_eV": {"HSE06": 2.52, "PBE0": 2.93, "r2SCAN": 1.69}, "below_conduction_band_in_HSE06_eV": 0.08}], "levels_at_or_just_beyond_an_edge_in_HSE06": [{"transition": "(+1/0)", "above_valence_band_eV": {"HSE06": 2.7, "PBE0": 3.09, "r2SCAN": 1.88}, "below_conduction_band_in_HSE06_eV": -0.09, "below_conduction_band_in_PBE0_eV": 0.21}]}}, "states": [{"method": "HSE06", "charge": 3, "stable_for_fermi_levels_eV": [0.0, 2.5], "net_spin_μB": 0, "structure": "One Ti lies on a 6-fold site of In, with 5 O at 1.81 to 2.14 Å. A 4-fold site of O is empty, 2.39 Å from the Ti.", "energy_eV": {"HSE06": 3659.634}, "of_which_Kumagai_Oba_correction_eV": 1.005, "nearest_atoms": ["Ti 0.68 -0.76 0.62", "O 2.02 -1.54 1.55", "O -0.11 0.62 1.58", "O 1.79 0.28 -0.53", "O -0.15 -1.72 -0.83", "O -0.60 -2.04 1.76", "In -1.72 1.95 1.05", "In -1.69 -0.80 -2.08", "In 1.06 1.61 -2.11", "O -0.28 0.31 -3.20", "O -2.49 2.83 -0.64"], "next_state_found": {"method": "HSE06", "higher_by_eV": {"HSE06": 0.28}, "net_spin_μB": 0, "structure": "One Ti lies 0.32 Å from a 6-fold site of In, with 5 O at 1.78 to 2.01 Å. A 4-fold site of O is empty, 2.50 Å from the Ti."}}, {"method": "HSE06", "charge": 2, "stable_for_fermi_levels_eV": null, "net_spin_μB": 1, "structure": "One Ti lies 0.33 Å from a 6-fold site of In, with 5 O at 1.81 to 2.10 Å. A 4-fold site of O is empty, 2.53 Å from the Ti. No atom near it has a moment of 0.1 μB.", "energy_eV": {"HSE06": 3662.356}, "of_which_Kumagai_Oba_correction_eV": 0.459}, {"method": "HSE06", "charge": 1, "stable_for_fermi_levels_eV": [2.5, 2.6], "net_spin_μB": 0, "structure": "One Ti lies on a 6-fold site of In, with 5 O at 1.81 to 2.13 Å. A 4-fold site of O is empty, 2.45 Å from the Ti.", "energy_eV": {"HSE06": 3664.635}, "of_which_Kumagai_Oba_correction_eV": 0.084, "nearest_atoms": ["Ti 0.69 0.78 -0.65", "O 2.04 1.57 -1.56", "O -0.04 -0.51 -1.83", "O 1.85 -0.25 0.46", "In -1.63 -1.81 -0.69", "O -0.10 1.79 0.81", "In -1.70 0.56 1.90", "O -0.59 2.08 -1.74", "In 0.86 -1.57 1.99", "O -0.33 -0.33 3.34", "O -2.65 -3.04 0.71"], "next_state_found": {"method": "HSE06", "higher_by_eV": {"HSE06": 0.25}, "net_spin_μB": 0, "structure": "One Ti lies on a 6-fold site of In, with 5 O at 1.82 to 2.10 Å. A 4-fold site of O is empty, 2.48 Å from the Ti."}}], "search": {"charges_tried": [-1, 0, 1, 2, 3, 4], "r2SCAN_relaxations_in_the_small_cell": 337, "r2SCAN_relaxations_in_the_main_cell": 25, "HSE06_relaxations": 9}, "host_crystal": {"lattice": "relaxed in r²SCAN", "primitive_cell_Å": ["5.0785 5.0785 5.0785", "5.0785 -5.0785 -5.0785", "-5.0785 5.0785 -5.0785"], "atoms_Å": ["In 0.0000 0.0000 0.0000", "In 0.0000 5.0785 0.0000", "In 0.0000 0.0000 -5.0785", "In 5.0785 0.0000 0.0000", "In -2.1945 5.0785 -2.5393", "In 7.2731 0.0000 -2.5393", "In 2.1945 0.0000 -2.5393", "In 2.8840 5.0785 -2.5393", "In 2.5393 2.8840 0.0000", "In 2.5393 2.1945 -5.0785", "In 7.6178 2.1945 0.0000", "In -2.5393 2.8840 -5.0785", "In 0.0000 2.5393 -7.2731", "In 5.0785 2.5393 2.1945", "In 5.0785 2.5393 -2.8840", "In 0.0000 2.5393 -2.1945", "O 0.9685 1.4232 -3.7361", "O 4.1100 3.6553 -1.3424", "O -0.9685 3.6553 -3.7361", "O 6.0471 1.4232 -1.3424", "O 0.9685 8.7339 -1.3424", "O 4.1100 -3.6553 -3.7361", "O -0.9685 6.5017 -1.3424", "O 6.0471 -1.4232 -3.7361", "O 1.3424 6.0471 -3.6553", "O 3.7361 -0.9685 -1.4232", "O 1.3424 4.1100 -1.4232", "O 3.7361 0.9685 -3.6553", "O 3.7361 6.0471 3.6553", "O 1.3424 -0.9685 -8.7339", "O 3.7361 4.1100 1.4232", "O 1.3424 0.9685 -6.5017", "O 1.4232 6.4210 0.9685", "O 3.6553 -1.3424 -6.0471", "O 3.6553 6.4210 -0.9685", "O 1.4232 -1.3424 -4.1100", "O 3.6553 3.7361 -4.1100", "O 1.4232 1.3424 -0.9685", "O 1.4232 3.7361 -6.0471", "O 3.6553 1.3424 0.9685"], "static_permittivity_in_r2SCAN_xx_yy_zz": [10.5, 10.5, 10.5], "supercells": {"small": {"atoms": 80, "nearest_image_Å": 10.2}, "main": {"atoms": 160, "nearest_image_Å": 14.4, "matrix": [[-1, 1, 0], [-1, -1, -2], [-1, -2, -1]], "k_point": [-0.02, 0.52, -0.25]}, "large": {"atoms": 320, "nearest_image_Å": 17.6}}}, "notes_on_the_results": {"notes_with_values_in_HSE06_unless_they_name_another_method": ["Ti_In(+3) has a state in which atoms of the host have joined or left their sites to take the further holes, which isn't counted. It would lie under the less positive charges for a Fermi level below 0.45 eV.", "In HSE06 the host traps a hole by itself, 0.11 eV from the band's edge, so a further one that a defect holds no more than 0.05 eV deeper isn't counted."]}, "run_times": ["search of many r²SCAN relaxations, four at a time, in the small cell, 11 runs (79 to 80 atoms): 490 to 2,352 s each on 16 vCPUs (AMD EPYC).", "r²SCAN relaxation, in the main cell, 34 runs: 64 to 347 s each on 8 vCPUs (AMD EPYC, Intel Xeon).", "HSE06 band edges, in the primitive cell (40 atoms): 15 s on 32 vCPUs (AMD EPYC).", "r²SCAN band edges, in the primitive cell, 2 runs (40 atoms): 7 to 12 s each on 32 vCPUs (AMD EPYC).", "HSE06 relaxation, in the main cell, 10 runs: 6 to 12 s each on one H100.", "r²SCAN relaxation, in the large cell: 54 s on 32 vCPUs (AMD EPYC).", "r²SCAN relaxation, in the large cell, 3 runs: 7 to 11 s each on one H100.", "PBE0 relaxation, in the main cell, 4 runs: 7 to 12 s each on one H100.", "PBE0 band edges, in the primitive cell (40 atoms): 12 s on 32 vCPUs (AMD EPYC)."]}